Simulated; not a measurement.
{"what": "The passage of one Zn atom through monolayer 1H-MoS₂ with a 21.8° tilt boundary of pentagons and heptagons, with Mo–Mo bonds.", "series": ["Metals through monolayer 1H-MoS₂ with a 21.8° tilt boundary of pentagons and heptagons, with Mo–Mo bonds (the metal changes)", "Zn through openings in monolayer 1H-MoS₂ (the opening changes)"], "method": "Plane-wave PAW DFT in our DFT code, with a smooth cutoff about 450 eV, Gaussian smearing of 0.01 eV, a dipole correction and a search for lower electronic states at each minimum and top. Structures, and every value that names no other method, are from r²SCAN+rVV10 on Γ alone, at its own lattice constant. The values of HSE06+rVV10, rev-vdW-DF2, RPBE are single points at those structures, and not their own minima or saddles. HSE06's rVV10 has our DFT code's own fitted damping. RPBE has no dispersion. Each value under energies includes the change that r²SCAN+rVV10 gave on a Γ-centred 3×3 k-mesh. The periodic cell is neutral, with one guest, and the sheet free-standing, with no substrate, metal film or field. Energies are static, with no zero-point or thermal terms, and with collinear spin and no spin–orbit coupling.", "search": "The learned potential PET-MAD-S 1.6 proposed the structures: it dropped the atom on up to ten spots of each face (or of one, where they're alike) and put it at 16 random places in the sheet, all within 2.6 Å of the defect's middle, and relaxed 6 ways through, of which 1 had its minima relaxed in DFT. The minima and tops given here were then relaxed in r²SCAN+rVV10, with every atom free and the cell fixed, the tops by a climbing elastic band. The atom was also dropped into the widest channel in r²SCAN+rVV10 itself. The path is the lowest over all those hops, which may be joined through copies by symmetry. Hops that looked far lower than the highest weren't climbed. No path was tried on which the atom stays behind in place of one of the sheet's, so a lower route may exist.", "lab_check": "The barriers are unchecked, as we found no measured one for a metal's passage through a known opening. Against related measurements, mostly on supported sheets or bulk crystals, r²SCAN+rVV10 missed two of our marks. Taking a top under the free atom's energy plus 0.3 eV as passable, it gave 4 of 5 reported outcomes (3 of them inferred with DFT's help), but not the only one that was blocked, Au at bilayer silica. For K on graphene it gave a binding 46% (0.46 eV) stronger, and a height just over 7% lower, than those on graphite, against marks of 25% and 7%. It met our marks on 6 bond lengths in graphene's holes (1.2% off on average; 4 are EXAFS fits of N-doped carbon powders) and on adatoms' sites and magnetism (5 of 6 right, but not Co's site).", "known_errors": "The search can miss a lower path or minimum. A second one, with other random starts and twice the effort, moved 5 of 58 random cases' barriers by over 0.1 eV: one down by 0.4 eV (53%), and four up by 8 to 14%. Another learned potential led DFT to a barrier over 0.1 eV lower in 2 of 27 (by 4 to 5%), and to such a deeper minimum in 1 of 28 (by 7% of its binding). Cells about twice as large moved 10 barriers by 0.05 eV on average (1.5% of their mean, but 45% of the smallest), and their binding energies by up to 7%, though the cases that depend most on the k-mesh weren't among them. In 4 cases VASP, on the same structures, differed by up to 0.02 eV in the barrier (at most 8%) and up to 0.13 eV in the binding energy (29% of that one).", "definitions": "A minimum counts if the guest has pulled none of the sheet's atoms from its place and lies within 3.4 Å of the defect's axis, or else only where no other was found. A landing is the lowest such one that an atom dropped from that side relaxed into, which can lie within the sheet, or at which the proposed paths stopped at over 2.1 Å from the middle on that side, if the way from there has the same top. A barrier is the path's top over that landing, so it leaves out the energy to get away again afterwards. The binding energy is the free atom's and the empty sheet's, less that of the deepest minimum that counts, which needn't lie on the path. A height is over the sheet's middle plane, as that lies about the atom. The solid metal is hcp Zn.", "empty_sheet": {"cell": "Mo40S80", "unstrained_lattice_constant_A": 3.172, "faces_are_alike": true, "widest_straight_channel_radius_to_the_nuclei_A": 2.07, "cell_moment_muB": {"r²SCAN+rVV10": 0.0, "HSE06+rVV10": 0.0, "rev-vdW-DF2": 0.0, "RPBE": 0.0}, "highest_filled_and_lowest_empty_level_from_the_upper_vacuum_eV": {"r²SCAN+rVV10": [-5.43, -5.31], "HSE06+rVV10": [-5.77, -5.17]}, "about": "The cell holds two opposed boundaries, 10.5 Å apart, and its sides were relaxed before the guest came. The second has the other element's like bonds, and the levels can be its."}, "free_atom_moment_muB": {"r²SCAN+rVV10": 0.0, "HSE06+rVV10": 0.0, "rev-vdW-DF2": 0.0, "RPBE": 0.0}, "outcome": "In r²SCAN+rVV10 the opening holds the atom 1.4 eV more tightly than the perfect sheet does, so getting away costs more than passing.", "energies": {"barrier_from_above_eV": {"r²SCAN+rVV10": 0.85, "HSE06+rVV10": 0.91, "rev-vdW-DF2": 0.79, "RPBE": 0.99}, "binding_energy_eV": {"r²SCAN+rVV10": 1.61, "HSE06+rVV10": 1.85, "rev-vdW-DF2": 0.88, "RPBE": 0.35}, "top_over_the_free_atom_eV": {"r²SCAN+rVV10": -0.76, "HSE06+rVV10": -0.94, "rev-vdW-DF2": -0.1, "RPBE": 0.64}, "deepest_minimum_over_the_solid_metal_eV": {"r²SCAN+rVV10": 0.07}, "top_over_the_solid_metal_eV": {"r²SCAN+rVV10": 0.92}, "deepest_minimum_over_an_adatom_on_the_perfect_sheet_eV": {"r²SCAN+rVV10": -1.42, "HSE06+rVV10": -1.64, "rev-vdW-DF2": -0.73, "RPBE": -0.5}, "top_over_an_adatom_on_the_perfect_sheet_eV": {"r²SCAN+rVV10": -0.57, "HSE06+rVV10": -0.73, "rev-vdW-DF2": 0.05, "RPBE": 0.49}}, "agreement": {"barrier_from_above": "The 4 functionals span 0.20 eV (24% of r²SCAN+rVV10's value), and agree on the sign.", "binding_energy": "The 4 functionals span 1.50 eV (93% of r²SCAN+rVV10's value), and agree on the sign.", "top_over_the_free_atom": "The 4 functionals span 1.58 eV (208% of r²SCAN+rVV10's value), and differ in sign."}, "rates": {"about": "log₁₀ of the passages a second of an atom at the upper landing, by Arrhenius's law with an assumed, and not calculated, attempt frequency of 10¹³ per second. It leaves out getting away on the far side, and the atom's leaving by easier ways.", "at_100_C": {"r²SCAN+rVV10": 1.5, "HSE06+rVV10": 0.7, "rev-vdW-DF2": 2.3, "RPBE": -0.4, "spread_in_decades": 2.7}, "at_400_C": {"r²SCAN+rVV10": 6.6, "HSE06+rVV10": 6.2, "rev-vdW-DF2": 7.1, "RPBE": 5.6, "spread_in_decades": 1.5}}, "landing_from_above": {"height_A": 1.66, "nearest_neighbours_A": {"S": [2.25, 2.45, 2.45], "Mo": [2.6, 2.6]}, "guest_hirshfeld_moment_muB": 0.01, "guest_bader_charge_e": 0.6, "largest_move_of_a_sheet_atom_A": 0.2, "cell_moment_muB": {"r²SCAN+rVV10": 2.0, "HSE06+rVV10": 2.0, "rev-vdW-DF2": 0.0, "RPBE": 0.0}, "highest_filled_and_lowest_empty_level_from_the_upper_vacuum_eV": {"r²SCAN+rVV10": [-5.41, -5.22], "HSE06+rVV10": [-5.74, -5.1]}}, "top_of_the_path": {"height_A": -0.0, "nearest_neighbours_A": {"S": [2.33, 2.33], "Mo": [2.41, 2.41, 2.41, 2.41]}, "guest_hirshfeld_moment_muB": 0.0, "guest_bader_charge_e": 0.25, "largest_move_of_a_sheet_atom_A": 0.3, "cell_moment_muB": {"r²SCAN+rVV10": 2.0, "HSE06+rVV10": 2.0, "rev-vdW-DF2": 0.0, "RPBE": 0.0}, "about_the_moments": "On the finer k-mesh r²SCAN+rVV10 gives the cell 0.0 μB, so these moments, and the splitting of any levels, come partly from the coarser one.", "highest_filled_and_lowest_empty_level_from_the_upper_vacuum_eV": {"r²SCAN+rVV10": [-5.56, -5.51], "HSE06+rVV10": [-5.96, -5.46]}, "energy_of_bending_the_sheet_alone_eV": 1.18}, "path": {"about": "From above to below, in r²SCAN+rVV10, without the finer mesh. Energies count from the landing from above, and the images' include the smearing's entropy.", "steps": [{"minimum_eV": 0.0, "height_A": 1.66, "nearest_neighbours_A": {"S": [2.25, 2.45, 2.45], "Mo": [2.6, 2.6]}}, {"hop": "climbed", "top_eV": 0.84, "images_height_A": [1.66, 1.0, -0.0, -0.66, -1.31, -1.65], "images_eV": [0.0, 0.28, 0.84, 0.53, 0.12, 0.0], "images_cell_moment_muB": [2.0, 2.0, 2.0, 0.0, 0.0, 0.0]}, {"minimum_eV": 0.0, "height_A": -1.66, "nearest_neighbours_A": {"S": [2.25, 2.45, 2.45], "Mo": [2.6, 2.6]}}], "crosses_this_far_from_the_axis_A": 0.1}, "structures": {"about": "Cartesian positions in Å, from r²SCAN+rVV10, of the guest and of 24 of the sheet's atoms about its way.", "cell": [[16.932, 0.0, 0.0], [0.0, 20.971, 0.0], [0.0, 0.0, 17.0]], "empty": ["Mo 1.95 1.17 0.00", "S 0.56 2.29 1.57", "S 0.56 2.29 -1.57", "S -2.35 -3.32 1.53", "S -2.35 -3.32 -1.53", "S -4.81 -1.44 -1.61", "Mo -1.20 -1.83 0.00", "S -4.81 1.44 -1.61", "Mo -1.20 1.83 0.00", "S -2.35 3.32 1.53", "S -2.35 3.32 -1.53", "Mo -3.78 0.00 0.00", "S -1.87 0.00 1.51", "S -1.87 0.00 -1.51", "Mo 1.17 4.10 0.00", "S 3.65 1.44 1.61", "S 3.65 1.44 -1.61", "Mo 1.17 -4.10 0.00", "Mo 1.95 -1.17 0.00", "S 0.56 -2.29 1.58", "S 0.56 -2.29 -1.57", "S 3.65 -1.44 1.61", "S 3.65 -1.44 -1.61", "Mo 4.69 0.00 0.00"], "landing_from_above": ["Zn 0.31 0.00 1.75", "Mo 1.89 1.22 0.09", "S 0.54 2.44 1.70", "S 0.54 2.33 -1.50", "S -2.40 -3.40 1.59", "S -2.35 -3.35 -1.50", "S -4.79 -1.43 -1.59", "Mo -1.22 -1.93 0.08", "S -4.79 1.43 -1.59", "Mo -1.22 1.93 0.08", "S -2.40 3.40 1.59", "S -2.35 3.35 -1.50", "Mo -3.78 0.00 0.04", "S -1.94 0.00 1.68", "S -1.80 0.00 -1.37", "Mo 1.18 4.13 0.03", "S 3.66 1.48 1.65", "S 3.58 1.43 -1.56", "Mo 1.18 -4.13 0.03", "Mo 1.89 -1.22 0.09", "S 0.54 -2.44 1.70", "S 0.54 -2.33 -1.50", "S 3.66 -1.48 1.65", "S 3.58 -1.43 -1.56", "Mo 4.65 0.00 0.05"], "top_of_the_path": ["Zn -0.13 0.00 0.00", "Mo 1.92 1.27 0.00", "S 0.55 2.46 1.58", "S 0.55 2.46 -1.58", "S -2.41 -3.48 1.58", "S -2.41 -3.48 -1.58", "S -4.80 -1.46 -1.60", "Mo -1.27 -2.12 0.00", "S -4.80 1.46 -1.60", "Mo -1.27 2.12 0.00", "S -2.41 3.48 1.58", "S -2.41 3.48 -1.58", "Mo -3.78 0.00 0.00", "S -1.89 0.00 1.52", "S -1.89 0.00 -1.52", "Mo 1.17 4.19 0.00", "S 3.63 1.46 1.61", "S 3.63 1.46 -1.61", "Mo 1.17 -4.19 0.00", "Mo 1.92 -1.27 0.00", "S 0.55 -2.46 1.58", "S 0.55 -2.46 -1.58", "S 3.63 -1.46 1.61", "S 3.63 -1.46 -1.61", "Mo 4.65 0.00 0.00"]}, "run_times": ["relaxation with r²SCAN+rVV10 in our DFT code (3 atoms): 6 s on 8 vCPUs (AMD EPYC).", "starting structures, relaxed by the learned potential PET-MAD-S 1.6 (120 atoms): 82 s on 4 vCPUs (AMD EPYC).", "relaxation with r²SCAN+rVV10 in our DFT code (120 atoms): 46 s on 16 vCPUs (AMD EPYC).", "r²SCAN+rVV10 relaxations in our DFT code, with searches for lower electronic states, 9 runs (120 to 121 atoms): 256 to 2,307 s each on 16 vCPUs (AMD EPYC, AMD EPYC 9755, Intel Xeon).", "a search for resting places and paths, by the learned potential PET-MAD-S 1.6 (121 atoms): 628 s on 8 vCPUs (Intel Xeon).", "r²SCAN+rVV10 climbing elastic band in our DFT code, with a search for lower electronic states at its top (121 atoms): 4,441 s on 16 vCPUs (Intel Xeon).", "single points in our DFT code, with searches for lower electronic states, by r²SCAN+rVV10, rev-vdW-DF2, RPBE, 4 runs (1 to 121 atoms): 27 to 3,485 s each on 16 vCPUs (AMD EPYC, Intel Xeon 6975P-C).", "HSE06+rVV10 single point in our DFT code, started from r²SCAN+rVV10's, with searches for lower electronic states, 2 runs (121 atoms): 144 to 159 s each on one H100.", "single points in our DFT code, with searches for lower electronic states, by r²SCAN+rVV10 (120 atoms): 1,502 s on 16 vCPUs (Intel Xeon 6975P-C).", "HSE06+rVV10 single point in our DFT code, started from r²SCAN+rVV10's, with searches for lower electronic states, 2 runs (1 to 120 atoms): 12 to 126 s each on one H200.", "r²SCAN+rVV10 relaxation of the solid metal in our DFT code (2 atoms): 20 s on 8 vCPUs (AMD EPYC)."]}